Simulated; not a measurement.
{"film": "amorphous silicon oxycarbide with 9% C and no H", "guest": "Ca", "charge": "+2", "method": "Plane-wave PAW DFT in our DFT code, at Γ, in fixed periodic cells with one added atom of the guest. Many starts were proposed by a learned potential, and r²SCAN found every structure here, with a cutoff of 330 eV, coarse grids and a held total spin. Energies are single points at those structures, with a free spin and the program's search for lower electronic states, in r²SCAN, r²SCAN+rVV10 and PBEsol at 570 eV, and in HSE06 and DD-PBE0 at 510 eV. (The cutoffs are smooth, and the program's warnings quote their upper ends, 10% higher.) Another method may prefer another site, spin or path than r²SCAN's. DD-PBE0 is PBE0 with 1/ε∞ of exact exchange, here 0.39. A full shell with a wide gap was tested for a magnetic state only in r²SCAN. There is no spin–orbit coupling, and no thermal or zero-point term. A cell's highest filled and lowest empty Kohn–Sham levels are given where they lie at the guest, shifted for its images, which can put them outside the gap.", "cells": "The film is modelled by 5 periodic cells, with no surface, which were chosen from 12 for a low energy and a wide gap. Each was built from chosen groups, with no dangling bond, by Wooten, Winer and Weaire's bond switching on our own rough springs, at a chosen 2.3 g/cm³, so its chemistry is assumed, and a deposited film has more defects. The learned potential PET-MAD-S 1.6 then relaxed each, with or without a brief anneal, and kept whichever of 50 or more local disturbances lowered it, and r²SCAN+rVV10 relaxed it to zero stress. This record uses 3 of them.", "check_against_measurements": "This film and charge haven't been checked. In the method's main check, which it missed, singly charged ions' barriers in SiO₂ and As₂Se₃ were about a quarter too low. Six looser comparisons were from 56% too low to 31% too high, and four disputed or doubtful measurements were missed by factors of 2 to 9.", "known_errors": "Cells' barriers scatter by a median 21% of their mean. A missed chain leaves a barrier too high, and a missed site too low. Searched twice as hard from another seed, 11 barriers under 2.8 eV moved by a mean of 7% (37% at worst). Higher ones are usually too high: 11 moved by a mean of 12% (39% at worst), mostly downwards. The RPA, at r²SCAN's structures, differed from 113 full shells' barriers by a mean of 4%, and VASP's r²SCAN from 14 barriers by 1%. In cells four times as large, 9 barriers at charge +1 moved by a mean of 1.4%, and 3 other saddles weren't found again. Real films have rarer and deeper traps, and other defects, than a few small cells do.", "film_alone": {"atoms_in_a_cell": {"Si": 42, "C": 10, "O": 64}, "density_g_per_cm3": 2.38, "r²SCAN_permittivity_at_Γ_as_a_median_of_three_cells": {"static": 4.67, "optical": 2.57}, "gap_at_Γ_eV": {"r²SCAN": 5.34, "r²SCAN+rVV10": 5.29, "PBEsol": 4.69, "HSE06": 6.15, "DD-PBE0": 8.11}}, "definitions": "A cell's barrier is the highest top on the lowest chain of hops found that takes the guest from its lowest site to a site at least 10 Å away, and counts from the lowest site. The search, in r²SCAN, pulled the guest from the low sites in many directions, ran elastic bands between some of them, converged the saddles that mattered, and relaxed to both sides of each. The other methods were run only at the first site and r²SCAN's one or two highest tops, so they can miss their own highest. It's that atom's own barrier, with no field and no other defect. The charge is the whole cell's, and the barrier has no correction for its images. The film's strain energy is that of its atoms as they stand, with the guest taken away, over the untouched film. Its lasting change compares the last site with the first, each emptied and relaxed. Two of the film's atoms count as bonded up to 0.33 Å over their covalent radii's sum, unless both are Si, Ge, B or P and they share two or more N, O or C neighbours. A bond is listed as broken or made only if their distance also changes by over 0.5 Å, and a metal's contacts with metals, Si or Ge aren't listed.", "this_charge's_mean_energy_over_the_stablest_at_mid-gap_eV": {"r²SCAN": 0.0, "HSE06": 0.0}, "mean_barrier_eV": {"r²SCAN": 1.56, "r²SCAN+rVV10": 1.59, "PBEsol": 1.48, "HSE06": 1.49, "DD-PBE0": 1.54}, "methods_spread_percent_of_r²SCAN's": 7, "methods_agree_on_the_cells'_order": true, "rates": {"about": "log₁₀ of the rate a second of such a move, from each method's mean barrier, with an assumed prefactor of 10¹³ a second, no field, and the film and the charge unchanged. An error of 0.2 eV is 1.5 powers of ten at 400 °C.", "100 °C": {"r²SCAN": -8.1, "r²SCAN+rVV10": -8.5, "PBEsol": -7.0, "HSE06": -7.1, "DD-PBE0": -7.8, "r²SCAN's_slowest_and_fastest_cells": [-11.9, -5.5]}, "400 °C": {"r²SCAN": 1.3, "r²SCAN+rVV10": 1.1, "PBEsol": 1.9, "HSE06": 1.8, "DD-PBE0": 1.5, "r²SCAN's_slowest_and_fastest_cells": [-0.8, 2.7]}}, "by_cell": {"cell 1": {"search": "220 pulls and 10 bands met 25 sites and 10 converged saddles, in 5,154 force calls, of which the last 3,665 gained little or nothing.", "barrier_eV": {"r²SCAN": 1.84, "r²SCAN+rVV10": 1.89, "PBEsol": 1.78, "HSE06": 1.75, "DD-PBE0": 1.83}, "r²SCAN": {"lowest_site": {"film's_bonds_changed": "none", "neighbours_Å": "O 2.35, O 2.37, O 2.40, O 2.49, O 2.57, O 2.64", "guest's_Bader_charge_e": 1.71, "cell's_moment_μB": 0, "film's_strain_energy_eV": 1.2, "atoms_within_3.6_Å_of_the_guest_xyz": "O 0.84 2.01 -0.86; O -2.11 -1.07 0.18; O 1.96 -0.33 1.34; O 1.04 -2.26 0.19; O -1.35 0.30 -2.17; O 1.99 -0.07 -1.74; O -2.76 1.32 -0.28; Si 1.59 1.45 -2.22; Si 2.48 -1.85 0.89; O -1.03 -2.74 -1.38; Si 0.48 -3.17 -1.09; Si -3.37 -0.04 0.39; Si -2.14 -2.65 -0.21; Si -2.54 1.49 -1.89"}, "highest_top": {"distance_from_the_lowest_site_Å": 4.8, "film's_bonds_changed_since_then": "none", "neighbours_Å": "O 2.30, O 2.41, O 2.50", "guest's_Bader_charge_e": 1.77, "cell's_moment_μB": 0, "lowest_empty_level": {"over_the_film's_valence_edge_eV": 2.78, "share_on_the_guest": 0.69}, "film's_strain_energy_eV": 1.21, "atoms_within_3.6_Å_of_the_guest_xyz": "O 0.50 -1.97 1.08; O 2.07 -0.04 1.24; O -0.95 -2.11 -0.95; Si 2.12 -1.71 1.35; Si -0.41 -3.10 0.27; O 0.69 1.23 3.03; Si 2.29 1.14 2.49"}, "hops": [{"top_eV": 1.32, "top_is": "a site with next to no barrier beside it", "neighbours_at_the_top_Å": "O 2.36, O 2.42, O 2.51, O 2.88, O 2.93, O 2.94, O 2.99", "next_site_eV": 0.67, "neighbours_there_Å": "O 2.29, O 2.54, O 2.56, O 2.56, O 2.61, O 2.70, O 2.70, O 2.73", "guest_moves_Å": 5.1, "film's_largest_move_Å": 0.4, "lesser_sites_passed": 2}, {"top_eV": 1.84, "neighbours_at_the_top_Å": "O 2.30, O 2.41, O 2.50", "next_site_eV": 0.79, "neighbours_there_Å": "O 2.31, O 2.39, O 2.52, O 2.75, O 2.83", "guest_moves_Å": 6.2, "film's_largest_move_Å": 0.4, "lesser_sites_passed": 2}, {"top_eV": 1.26, "neighbours_at_the_top_Å": "O 2.38, O 2.40, O 2.52, O 2.65", "next_site_eV": 1.04, "neighbours_there_Å": "O 2.36, O 2.44, O 2.44, O 2.63, O 2.71, O 2.95", "guest_moves_Å": 2.4, "film's_largest_move_Å": 0.3}, {"top_eV": 1.76, "neighbours_at_the_top_Å": "O 2.30, O 2.36, O 2.51", "next_site_eV": 1.36, "neighbours_there_Å": "O 2.32, O 2.38, O 2.56, O 2.57, O 2.70", "guest_moves_Å": 2.8, "film's_largest_move_Å": 0.4}], "film's_bonds_changed_at_the_end": "none", "lasting_change_in_the_film_eV": 0.0}}, "cell 2": {"search": "188 pulls and 16 bands met 33 sites and 13 converged saddles, in 5,273 force calls, until nothing was left to try.", "barrier_eV": {"r²SCAN": 1.45, "r²SCAN+rVV10": 1.46, "PBEsol": 1.32, "HSE06": 1.42, "DD-PBE0": 1.43}, "r²SCAN": {"lowest_site": {"film's_bonds_changed": "none", "neighbours_Å": "O 2.37, O 2.40, O 2.42, O 2.45, O 2.52, O 2.80", "guest's_Bader_charge_e": 1.71, "cell's_moment_μB": 0, "film's_strain_energy_eV": 1.26, "atoms_within_3.6_Å_of_the_guest_xyz": "O 1.85 -0.99 1.10; O -0.78 -1.22 -1.91; O 0.41 1.92 -1.42; O -0.42 -2.40 0.29; O 0.86 1.03 2.14; O 1.82 -1.69 -1.29; Si -0.80 -2.76 -1.29; Si 2.17 0.06 2.33; O 2.70 1.73 -0.44; O -1.16 3.03 0.25; Si 2.84 -1.63 -0.03; Si 2.01 1.80 -1.92; O -1.61 1.63 2.41; Si -0.33 1.14 3.30; O 2.29 0.38 -2.66; Si -0.67 3.21 -1.31"}, "highest_top": {"distance_from_the_lowest_site_Å": 6.0, "film's_bonds_changed_since_then": "none", "neighbours_Å": "O 2.26, O 2.33, O 2.35, O 2.36, O 2.37, O 2.67", "guest's_Bader_charge_e": 1.65, "cell's_moment_μB": 0, "lowest_empty_level": {"over_the_film's_valence_edge_eV": 3.68, "share_on_the_guest": 0.35}, "film's_strain_energy_eV": 2.05, "atoms_within_3.6_Å_of_the_guest_xyz": "O -1.26 0.28 1.86; O -1.57 -1.66 0.48; O 1.07 0.23 -2.07; O 0.61 2.22 -0.49; O 0.56 -2.04 -1.07; O 0.36 -1.45 2.21; Si -1.26 -1.33 2.04; Si 1.79 -1.25 -1.85; Si 1.26 1.88 -1.98; Si -1.34 1.88 2.06; O 0.22 2.37 2.01; O -2.09 2.34 0.66; O 2.98 -1.01 -0.82; Si 0.91 3.29 0.81"}, "hops": [{"top_eV": 1.26, "top_is": "a site with next to no barrier beside it", "neighbours_at_the_top_Å": "O 2.27, O 2.47, O 2.50, O 2.81, C 2.87", "next_site_eV": 0.8, "neighbours_there_Å": "O 2.32, O 2.49, O 2.54, O 2.58, O 2.65, O 2.69", "guest_moves_Å": 3.8, "film's_largest_move_Å": 0.3, "lesser_sites_passed": 1}, {"top_eV": 1.45, "neighbours_at_the_top_Å": "O 2.26, O 2.33, O 2.35, O 2.36, O 2.37, O 2.67", "next_site_eV": 0.29, "neighbours_there_Å": "O 2.37, O 2.38, O 2.39, O 2.49, O 2.54, O 2.63", "guest_moves_Å": 3.7, "film's_largest_move_Å": 0.4}, {"top_eV": 1.35, "neighbours_at_the_top_Å": "O 2.27, O 2.42, O 2.46", "next_site_eV": 1.09, "neighbours_there_Å": "O 2.33, O 2.38, O 2.39, O 2.79", "guest_moves_Å": 4.2, "film's_largest_move_Å": 0.3}], "film's_bonds_changed_at_the_end": "none", "lasting_change_in_the_film_eV": 0.0}}, "cell 3": {"search": "207 pulls and 17 bands met 31 sites and 15 converged saddles, in 5,686 force calls, of which the last 3,657 gained little or nothing.", "barrier_eV": {"r²SCAN": 1.37, "r²SCAN+rVV10": 1.4, "PBEsol": 1.34, "HSE06": 1.31, "DD-PBE0": 1.35}, "r²SCAN": {"lowest_site": {"film's_bonds_changed": "none", "neighbours_Å": "O 2.35, O 2.48, O 2.49, O 2.64, O 2.65, O 2.66", "guest's_Bader_charge_e": 1.73, "cell's_moment_μB": 0, "film's_strain_energy_eV": 1.17, "atoms_within_3.6_Å_of_the_guest_xyz": "O -0.12 0.62 -2.26; O -1.90 1.29 0.94; O 1.94 1.03 -1.18; O 1.95 1.18 1.32; O -1.98 -1.15 -1.33; O -0.65 2.50 -0.61; Si 2.42 2.05 0.01; Si -2.25 2.24 -0.40; Si 1.42 0.99 -2.77; O -0.77 -1.32 2.90; O 2.45 -1.47 -1.75; O 0.10 -2.22 -2.58; Si -1.42 -1.71 -2.83"}, "highest_top": {"distance_from_the_lowest_site_Å": 10.1, "film's_bonds_changed_since_then": "none", "neighbours_Å": "O 2.26, O 2.39, O 2.50", "guest's_Bader_charge_e": 1.76, "cell's_moment_μB": 0, "lowest_empty_level": {"over_the_film's_valence_edge_eV": 2.91, "share_on_the_guest": 0.55}, "film's_strain_energy_eV": 1.27, "atoms_within_3.6_Å_of_the_guest_xyz": "O -0.60 -1.47 1.61; O 2.05 0.50 1.13; O -1.38 -2.01 -0.56; O -1.46 0.60 2.63; Si -1.31 -2.78 0.92; Si -0.74 -0.80 3.11; Si 2.00 0.29 2.81; O 3.28 0.44 -1.27; O 0.81 -0.59 3.45"}, "hops": [{"top_eV": 1.0, "neighbours_at_the_top_Å": "O 2.33, O 2.33, O 2.61, O 2.77, O 2.84", "next_site_eV": 0.25, "neighbours_there_Å": "O 2.29, O 2.31, O 2.33, O 2.41", "guest_moves_Å": 5.5, "film's_largest_move_Å": 0.4, "lesser_sites_passed": 1}, {"top_eV": 1.36, "neighbours_at_the_top_Å": "O 2.29, O 2.31, C 3.01", "next_site_eV": 1.14, "neighbours_there_Å": "O 2.32, O 2.40, O 2.44, C 2.81", "guest_moves_Å": 3.1, "film's_largest_move_Å": 0.3}, {"top_eV": 1.28, "neighbours_at_the_top_Å": "O 2.26, O 2.30, O 3.01", "next_site_eV": 0.95, "neighbours_there_Å": "O 2.30, O 2.38, O 2.47, O 2.75, O 2.84", "guest_moves_Å": 1.7, "film's_largest_move_Å": 0.2}, {"top_eV": 1.37, "neighbours_at_the_top_Å": "O 2.26, O 2.39, O 2.50", "next_site_eV": 0.63, "neighbours_there_Å": "O 2.26, O 2.39, O 2.40, O 2.44", "guest_moves_Å": 4.7, "film's_largest_move_Å": 0.2}], "film's_bonds_changed_at_the_end": "none", "lasting_change_in_the_film_eV": 0.0}}}, "run_times": ["further relaxations at one charge, in r²SCAN at the searches' cutoff, in our DFT code, 3 runs (117 atoms): 651 to 1,558 s each on 8 vCPUs (AMD EPYC, Intel Xeon).", "a stretch of the search for hops, in r²SCAN at the searches' cutoff, in our DFT code, 5 runs (117 atoms): 2,429 to 7,472 s each on 16 vCPUs (AMD EPYC, Intel Xeon).", "single points in r²SCAN, with the search for lower states, in our DFT code, 8 runs (116 to 117 atoms): 81 to 565 s each on 8 vCPUs (AMD EPYC, AMD EPYC 9755, Intel Xeon).", "single points in r²SCAN, then r²SCAN+rVV10, then PBEsol, with the search for lower states, in our DFT code, 9 runs (117 atoms): 75 to 162 s each on 8 vCPUs (AMD EPYC, Intel Xeon).", "single points in HSE06, then DD-PBE0, with the search for lower states, in our DFT code, 9 runs (117 atoms): 15 to 29 s each on one H100.", "relaxations of the film with the guest taken out, in r²SCAN at the searches' cutoff, in our DFT code, 3 runs (116 atoms): 123 to 561 s each on 4 vCPUs (AMD EPYC, Intel Xeon).", "bands that could complete a lower chain, in r²SCAN at the searches' cutoff, in our DFT code (117 atoms): 25 s on one H100."]}